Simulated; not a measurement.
{"formula": "CaWO4", "space_group": "I4_1/a", "property": "relaxed structure and ground state", "method": {"name": "revPBE+D3", "program": "dft", "in_general": "The crystal is relaxed with density functional theory in a plane-wave PAW code, using revPBE+D3, with spin. That is revPBE, a GGA functional, with the D3(BJ) correction for dispersion forces. DFT starts from a learned potential's guess (PET-MAD or PET-OMat) where that lies near the starting structure, and from the starting structure too where the guess goes far. A few collinear magnetic orders are tried wherever a moment survives, and the relaxation keeps the starting symmetry unless such an order lowers it. All this is at 0 K, for perfectly ordered crystals, without zero-point energy, spin–orbit coupling or a Hubbard U."}, "values": {"volume_Å3_per_atom": 13.21, "density_g_per_cm3": 6.03, "formation_energy_eV_per_atom": -2.602, "band_gap_eV": 4.13, "least_direct_gap_eV": 4.13, "magnetic_order": "none"}, "structure": {"origin_choice": 2, "cell": {"a": 5.264, "c": 11.445}, "sites": [["Ca", "4a", 0, 0.25, 0.125], ["W", "4b", 0, 0.25, 0.625], ["O", "16f", 0.1519, 0.0067, 0.7106]], "relaxed_in": "revPBE+D3", "starting_structure": "a measured one from the Crystallography Open Database", "before_relaxation": {"space_group": "I4_1/a", "origin_choice": 2, "cell": {"a": 5.243, "c": 11.374}, "sites": [["Ca", "4a", 0, 0.25, 0.125], ["W", "4b", 0, 0.25, 0.625], ["O", "16f", 0.1488, 0.0038, 0.7159]]}}, "measured": ["Measured at an unlisted temperature: a = 5.243 Å and c = 11.374 Å (Hazen et al., Journal of Physics and Chemistry of Solids, 1985; COD 9009627). The relaxed volume is 1.4% larger. In the measured cell, the relaxed fractional coordinates put every atom within 0.07 Å of its measured place."], "notes_on_the_results": {"notes": ["Relaxed CaWO₄: space group I4_1/a, 12 atoms in the primitive cell, 13.21 Å³ per atom, 6.03 g/cm³", "Neighbours: Ca has 8 O (4 at 2.45 and 4 at 2.48 Å) [CaO₈ triangular dodecahedron]. W has 4 O at 1.80 Å [WO₄ tetrahedron, angles 107 to 114°]. O has 1 W at 1.80 Å and 2 Ca at 2.45 and 2.48 Å. The shortest Ca–W distance is 3.72 Å, Ca–Ca 3.89 Å and W–W 3.89 Å.", "Formation energy: −2.602 eV per atom, from fcc Ca (space group Fm-3m), bcc W (space group Im-3m) and O₂ molecules.", "Magnetism: no moments survive from a start with parallel spins.", "Band gap (revPBE+D3): 4.13 eV, direct, at Γ."]}, "run_times": {"this_calculation": ["revPBE+D3 single point, 2 runs (12 atoms): 4 s (245 k-points) and 9 s (75 k-points, spin-polarised) on 4 vCPUs (Intel Xeon).", "revPBE+D3 relaxation (12 atoms, 75 k-points, 5 steps): 11 s on 4 vCPUs (Intel Xeon).", "revPBE+D3 single point with band energies, 2 runs (12 atoms, 75 k-points): 3 s (bands at 3 k-points) and 6 s (bands at 80 k-points) on 4 vCPUs (Intel Xeon).", "s-dftd3, D3 dispersion energies at several volumes (12 atoms): 1 s on 4 vCPUs (AMD EPYC).", "Together these used 2.3 vCPU-minutes."]}}